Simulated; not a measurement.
{"formula": "NdVO4", "space_group": "I4_1/amd", "property": "relaxed structure and ground state", "method": {"name": "r²SCAN", "program": "VASP 6.6.1", "in_general": "The crystal is relaxed with density functional theory in VASP, a plane-wave PAW code, using r²SCAN, a meta-GGA functional, with spin. DFT starts from a learned potential's guess (PET-MAD or PET-OMat) where that lies near the starting structure, and from the starting structure too where the guess goes far. A few collinear magnetic orders are tried wherever a moment survives, and the relaxation keeps the starting symmetry unless such an order lowers it. All this is at 0 K, for perfectly ordered crystals, without zero-point energy, spin–orbit coupling, a Hubbard U or long-range dispersion forces. VASP gives the energies, forces and stresses, and our own optimiser moves the atoms and the cell, with the stress corrected for the finite cutoff.", "caveats": ["Holding 4f in the core leaves false steps in formation energy. Beyond La's own error against measurement, our sesquioxides in plain r²SCAN are bound too weakly by 0.4 eV for each Pr, 0.2 for Nd and 0.1 for Sm, Gd or Lu, and too strongly by 0.1 for Tb to Er and 0.25 for Tm.", "The steps are smaller in halides and alloys. The energy above competing phases mostly cancels these steps. A frozen 4f shell overstates the lanthanides' contraction. In our r²SCAN tests against measured cells, insulators' volumes were typically 2% too large with Pr or Nd and 1 to 2% too small with Dy to Tm, against 0.5% too large with Y, La or Lu.", "Our PAW files hold the 4f electrons of Nd in the core, as those of a trivalent ion, so its 4f moments and levels are left out unless a method treats that shell by name."]}, "notes": ["Nd is calculated as trivalent, with its 4f electrons held in the core, so their moment and levels are left out.", "Holding 4f in the core leaves false steps in formation energy. Beyond La's own error against measurement, our sesquioxides in plain r²SCAN are bound too weakly by 0.4 eV for each Pr, 0.2 for Nd and 0.1 for Sm, Gd or Lu, and too strongly by 0.1 for Tb to Er and 0.25 for Tm. The steps are smaller in halides and alloys. The energy above competing phases mostly cancels these steps. A frozen 4f shell overstates the lanthanides' contraction. In our r²SCAN tests against measured cells, insulators' volumes were typically 2% too large with Pr or Nd and 1 to 2% too small with Dy to Tm, against 0.5% too large with Y, La or Lu."], "structure": {"origin_choice": 2, "cell": {"a": 7.36, "c": 6.436}, "sites": [["Nd", "4a", 0, 0.75, 0.125], ["V", "4b", 0, 0.25, 0.375], ["O", "16h", 0, 0.0707, 0.2061]], "relaxed_in": "r²SCAN", "starting_structure": "a measured one from the Crystallography Open Database", "before_relaxation": {"space_group": "I4_1/amd", "origin_choice": 2, "cell": {"a": 7.33, "c": 6.43}, "sites": [["Nd", "4a", 0, 0.75, 0.125], ["V", "4b", 0, 0.25, 0.375], ["O", "16h", 0, 0.06, 0.225]]}}, "values": {"volume_Å3_per_atom": 14.53, "density_g_per_cm3": 4.94, "formation_energy_eV_per_atom": -3.268, "band_gap_eV": 3.37, "least_direct_gap_eV": 3.37, "magnetic_order_without_4f_moments": "none"}, "measured": ["Measured at an unlisted temperature: a = 7.330 Å and c = 6.430 Å (Milligan and Vernon, Journal of Physical Chemistry 56, 145, 1952; COD 1527827). The relaxed volume is 0.9% larger. In the measured cell, the relaxed fractional coordinates put every atom within 0.15 Å of its measured place."], "notes_on_the_results": {"notes": ["Relaxed NdVO₄: space group I4_1/amd, 12 atoms in the primitive cell, 14.53 Å³ per atom, 4.94 g/cm³", "Neighbours: Nd has 8 O (4 at 2.42 and 4 at 2.51 Å) [distorted NdO₈ triangular dodecahedron]. V has 4 O at 1.71 Å [VO₄ tetrahedron, angles 101 to 114°]. O has 1 V at 1.71 Å and 2 Nd at 2.42 and 2.51 Å. The shortest Nd–V distance is 3.22 Å.", "DFT ends in this structure both from the starting structure and from a learned potential's guess.", "Formation energy: −3.268 eV per atom, from double hcp Nd (space group P6_3/mmc), bcc V (space group Im-3m) and O₂ molecules.", "Magnetism: no moments survive from a start with parallel spins. Nd's 4f moment is left out, since its 4f electrons are held in the core.", "Band gap (r²SCAN): 3.37 eV, direct, at Γ."]}, "run_times": {"this_calculation": ["The learned potential PET-OMat, first guess at the structure, which DFT may not use (12 atoms): 9 s on 4 vCPUs (AMD EPYC).", "VASP, r²SCAN single point, 3 runs (12 atoms): from 2.5 min (3×3×3 k-mesh, spin-polarised, light settings) to 3.4 min (5×5×5 k-mesh) on 4 vCPUs (AMD EPYC), summing to 8.6 min.", "The learned potential PET-OMat, finite-difference Hessian to precondition DFT's relaxation, 2 runs (12 atoms): 8 s each on 4 vCPUs (Intel Xeon).", "VASP, r²SCAN relaxation, 2 runs (12 atoms, 3×3×3 k-mesh): 2.6 min (2 steps) and 6.0 min (3 steps) on 4 vCPUs (AMD EPYC).", "VASP, r²SCAN single point with band energies (12 atoms, 45 k-points, bands at 79 k-points): 6.6 min on 4 vCPUs (AMD EPYC).", "Together these used 97 vCPU-minutes."]}}